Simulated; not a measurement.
{"formula": "La12Fe6Sb", "space_group": "Im-3", "property": "magnetic ground state among collinear orders", "method": {"name": "r²SCAN", "program": "dft", "known_error": "On metals of V to Ni other than oxides and halides in our tests, it told rightly whether a magnet has a net moment or is an antiferromagnet in 82 of 96, made strong magnets' net moments 14% too large on average, and gave moments to 13 of 22 that have no magnetic order. Its competing phases and elements may have used any of our builds. Put on one zero, their energies agreed within 0.13 meV per atom in nine of ten, but about one magnetic run in fifty ended in another state."}, "notes": ["The moments are spins alone, and a site's is that within a sphere whose radius is about 0.4 of its atom's shortest bond.", "The values with spin–orbit coupling rest on a further run, with no atom moved and the spins started along c. All the others leave it out.", "r²SCAN puts the magnetic metals Cr, Fe and Co too low in energy beside many of their compounds, so one that has been made can seem unstable, most of all where that element is among its competing phases.", "Plain r²SCAN's moments in the antiferromagnetic metals that we tested were about right where the measured ones are large, but 1 to 2 μB too high where those are about 2 μB or less. Plain r²SCAN also gives moments, small or large, to many metals that have no magnetic order."], "caution": "Some of these results are doubtful; see the notes after them.", "values": {"magnetic_order": "antiferromagnetic", "kind_of_order_is_decided_in_this_method": false, "net_moment_μB_per_formula_unit": 0.0, "site_moments_μB": {"La": [0.22, -0.22, 0.14, -0.14, 0.0], "Fe": [2.31, -2.31, 2.21, -2.21]}, "with_spin_orbit": {"sizes_of_spin_moments_μB": {"La": {"from": 0.01, "to": 0.22}, "Fe": {"from": 2.21, "to": 2.32}}}, "without_it_on_the_same_k_points": {"sizes_of_spin_moments_μB": {"La": {"from": 0.01, "to": 0.22}, "Fe": {"from": 2.21, "to": 2.32}}}, "list_of_orders": [{"order": "the ground state's order (spins opposed in none of the Fe–Fe pairs at 2.19 Å and 1/3 at 4.22 Å)", "energy_meV_per_magnetic_atom": -14.0}, {"order": "spins opposed in none of the Fe–Fe pairs at 2.19 Å and 2/3 at 4.22 Å", "energy_meV_per_magnetic_atom": -4.8}, {"order": "parallel spins", "energy_meV_per_magnetic_atom": 0}, {"order": "spins opposed in none of the Fe–Fe pairs at 2.19 Å and all at 4.22 Å", "energy_meV_per_magnetic_atom": 48}, {"order": "spins opposed in all of the Fe–Fe pairs at 2.19 Å and half at 4.22 Å", "energy_meV_per_magnetic_atom": 238}]}, "structure": {"cell": {"a": 10.323}, "sites": [["La", "24g", 0, 0.1961, 0.3014], ["Fe", "12e", 0.1063, 0, 0.5], ["Sb", "2a", 0, 0, 0]], "relaxed_in": "r²SCAN", "starting_structure": "a guess, made by putting other elements into a known structure and scaling its cell"}, "ground_state": {"method": "r²SCAN", "program": "dft", "energy_above_hull_meV_per_atom": 177}, "notes_on_the_results": {"notes": ["By their coarse meshes of k-points, the list's energies can be several meV off.", "The magnetic order is undecided, since the lowest states are too close to rank with confidence. One of them has a net moment of 2.5 μB per formula unit, and the values are for another. Spins are parallel out to 2.20 Å, and opposed in 1/3 of the Fe–Fe pairs at 4.21 Å. The spins form alternating (100) layers, 1.1 to 3.0 Å apart.", "This is the lowest state found from 13 collinear starts. The list's distances and energies, per Fe, are from rougher runs with fewer k-points, on the structure relaxed from parallel spins. With the two compared states relaxed and with the full k-points, this state lies 18.7 meV per Fe below parallel spins. The list leaves out further states, from +79 up.", "By our own fit to the orders' energies, the couplings compete. So a non-collinear order, which this search leaves out, may be lower.", "In its magnetic order, a distortion strains the crystal by up to 0.8% and shifts atoms by up to 0.04 Å, which is averaged out in the structure that is given."]}}